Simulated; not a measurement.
{"step": "Ta(N(CH3)2)4(NH)* + H* → Ta(N(CH3)2)3(NH)* + HN(CH3)2*", "face": "ε-TaN(10-11)", "about": "Part of a network of reactions for the thermal atomic layer deposition of TaN on itself. The slab was cut from the crystal at rev-vdW-DF2's lattice (a = 5.210, c = 2.913 Å), and is 9.2 Å thick, with its lowest 58% of atoms held and N outermost. In rev-vdW-DF2 it had the lowest surface energy of 12 endings with the film's own formula, of 4 low-index faces that aren't polar, each in its smallest cell. In rev-vdW-DF2's tests of this slab with Cl, CO and an adatom, a finer k-mesh than the energies' moved an energy of adsorption by up to 0.02 eV (0.7%), a wider cell (where the site was the same) by 0.006 eV (0.3%), and more held layers by 0.03 eV (1.1%), where the percentages are of those energies' mean size. Vibrations are taken on a rigid slab, so by the reduced mass the stretch of a bond to one of its N, other than H's, can be a quarter or more too low. The film is taken to be this form of the crystal, though it may grow in another, or be amorphous.", "method": "Plane-wave PAW DFT in our DFT code. rev-vdW-DF2 made the structures and vibrations, from starts that learned potentials proposed, and r²SCAN+rVV10, optB88-vdW and RPBE are single points on those structures. optB88-vdW is close kin to rev-vdW-DF2, so their agreement shows little, and RPBE has no dispersion, so it binds large fragments too weakly. A star marks what is adsorbed. Each fragment is alone in its cell on a clean face, where a film that grows is crowded and rough. Energies are electronic, with no zero-point energy unless they say so. The slab is Ta84N84, with its lowest 98 atoms held, in a cell of 1.96 nm² by 27.5 Å, with a dipole correction. Its k-mesh is 2×2 shifted for structures and 2×2 shifted for energies, which are extrapolated from a Gaussian smearing of 0.2 eV. Each energy had a search for lower electronic states. rev-vdW-DF2's also tested for a magnet, and the other methods have spin only where it found one. Wavenumbers are with the slab held still, so by the reduced mass the stretch of a bond to one of its atoms is too low, by up to about half where that atom is much the lighter. Reactants and products are each at their lowest found, and apart, from runs that aren't among those timed here. Atoms count as bonded within 1.22 times the sum of their covalent radii plus 0.1 Å, and hollows of different stacking aren't told apart.", "search": "The learned potential PET-MAD began 36 scans and 80 guesses with the bonds half made, and refined the lowest. Another learned potential climbed from 32 copies of the lowest tops. DFT tried 2 of the lowest paths, and a lower one may exist. Moves between sites and conformers are taken to be faster than the step. One calculator jumped between all these structures, which is the likely cause of any warning on its trajectory's energy.", "known_errors": ["Against 15 barriers of small molecules on Ru, Rh, Ir and NiAl, derived from measurements (three are those of functionals that match molecular beams, one of them RPBE), the mean absolute error was 0.41 eV (46% of the mean size) in rev-vdW-DF2, 0.50 (55%) in r²SCAN+rVV10, 0.35 (39%) in optB88-vdW and 0.16 (18%) in RPBE. On average rev-vdW-DF2 put the 7 from the gas 0.56 eV (77%) too low, the 5 splittings on the surface 0.29 eV (31%) too low and the 3 recombinations 0.28 eV (22%) too high. In rev-vdW-DF2, 29 differences between them of over 0.2 eV (0.87 on average) were 58% off, and 86% had the right sign. So rev-vdW-DF2 missed our pass mark (0.2 eV and 25%, with differences under 50% off and 85% right in sign). RPBE met it. Trends between faces are barely tested. No measured case had a halogen, a precursor or a large ligand, or was on Mo or a silicide.", "In all 26 whole reactions that were checked against tabulated enthalpies (of metal halides, carbonyls and RuO₄), all four methods put the way from the gaseous precursor to the film too far uphill, by a mean 1.6 to 1.9 eV a molecule (47% to 57% of the mean size). Their spread doesn't show this error, and how it's shared among the steps is unknown.", "A random 162 steps were searched again on PET-MAD alone, about three times as hard and from another seed. In rev-vdW-DF2 its top was over 0.1 eV lower (about 14% of a typical barrier) in 24, and that much higher in 11. Only 10 of the lower ones were converged saddles that lead to the products, and those were at most 0.5 eV lower.", "As a test of the program alone, VASP made r²SCAN+rVV10 single points on the same structures for 1099 steps of smaller fragments without spin. Its barriers differed from our DFT code's by a mean 0.004 eV (0.6% of their mean size), and by at most 0.03."], "outcome": "The top is a saddle that was converged on DFT's forces, with a negative curvature along its mode. DFT relaxations from its two sides gave the structures before and after it. Those could stop at 0.05 eV/Å, so either may be a shelf and no true minimum.", "top_above_the_reactants_eV": {"rev-vdW-DF2": 2.22, "r²SCAN+rVV10": 2.39, "optB88-vdW": 2.27, "RPBE": 2.14, "range": "0.25 eV, 11% of their mean size (0.17 eV without RPBE)"}, "reaction_energy_eV": {"rev-vdW-DF2": -1.21, "r²SCAN+rVV10": -1.19, "optB88-vdW": -1.23, "RPBE": -1.78, "range": "0.59 eV, 44% of their mean size (0.04 eV without RPBE)", "signs": "agree"}, "rates": {"about": "By transition-state theory, at kT/h over the highest in free energy of the top and the two sides, with no tunnelling, diffusion or count of equivalent paths. Where two fragments meet, a constant is per site, and is to be multiplied by both coverages. The adsorbate's atoms vibrate harmonically on a rigid slab, with imaginary modes and those under 50 cm⁻¹ raised to that, which understates the entropy of what is loosely bound.", "°C": [200, 300, 400], "forward": {"rev-vdW-DF2_zero_point_change_to_the_top_eV": -0.02, "rev-vdW-DF2_prefactor_over_the_top_at_300_°C_per_s": "6.5e+12", "log10_rate_constant_per_s": {"rev-vdW-DF2": [-10.7, -6.6, -3.7], "r²SCAN+rVV10": [-12.5, -8.0, -4.9], "optB88-vdW": [-11.2, -7.0, -4.0], "RPBE": [-9.8, -5.8, -3.0], "range": [2.7, 2.2, 1.9], "range_without_RPBE": [1.8, 1.4, 1.2]}}, "backward": {"rev-vdW-DF2_zero_point_change_to_the_top_eV": -0.18, "rev-vdW-DF2_prefactor_over_the_top_at_300_°C_per_s": "6.7e+11", "log10_rate_constant_per_s": {"rev-vdW-DF2": [-22.9, -16.8, -12.5], "r²SCAN+rVV10": [-24.3, -18.0, -13.6], "optB88-vdW": [-23.5, -17.3, -13.0], "RPBE": [-28.1, -21.1, -16.2], "range": [5.2, 4.3, 3.7], "range_without_RPBE": [1.4, 1.2, 1.1]}}}, "in_rev-vdW-DF2": {"apart": {"Ta(N(CH3)2)4(NH)*": "Ta to 1 N and 2 Ta; N to 1 Ta (×2); N to 2 Ta", "H*": "H to 2 Ta", "Ta(N(CH3)2)3(NH)*": "Ta to 1 N and 4 Ta; N to 1 Ta; N to 2 Ta", "HN(CH3)2*": "N to 1 Ta"}, "along_the_path": {"before": {"eV_against_the_top_on_the_structures_mesh": -1.7, "parting_Ta1–N24_Å": 2.22, "forming_N24–H40_Å": 2.45, "bonded": "Ta to 1 N and 2 Ta; N to 1 Ta (×2); N to 2 Ta; H to 2 Ta"}, "top": {"eV_against_the_top_on_the_structures_mesh": 0.0, "parting_Ta1–N24_Å": 2.39, "forming_N24–H40_Å": 1.31, "bonded": "Ta to 1 N and 2 Ta; N to 1 Ta (×2); N to 2 Ta; H to 1 Ta"}, "after": {"eV_against_the_top_on_the_structures_mesh": -0.75, "parting_Ta1–N24_Å": 3.45, "forming_N24–H40_Å": 1.04, "bonded": "Ta to 1 N and 2 Ta; N to 1 Ta (×2); H to 1 Ta; N to 2 Ta"}}, "at_the_top": {"bonds_to_the_slab_Å": {"Ta1–N(s)": [2.05], "Ta1–Ta(s)": [2.88, 3.25], "N24–Ta(s)": [2.52], "N33–Ta(s)": [2.31], "N38–Ta(s)": [2.16, 2.18], "H40–Ta(s)": [1.96]}, "own_bonds_Å": {"Ta1–N6": 2.07, "C2–N6": 1.46, "N6–C7": 1.46, "Ta1–N15": 2.04, "C11–N15": 1.46, "N15–C16": 1.46, "Ta1–N24": 2.39, "C20–N24": 1.49, "N24–C25": 1.48, "C29–H30": 1.15, "Ta1–N33": 2.21, "C29–N33": 1.47, "N33–C34": 1.47, "Ta1–N38": 2.12, "N24–H40": 1.31}, "bader_charge_e": -0.58, "bader_charges_e": {"Ta1": 2.44, "C2": 0.33, "N6": -1.12, "C7": 0.33, "C11": 0.32, "N15": -1.14, "C16": 0.34, "C20": 0.3, "N24": -1.03, "C25": 0.29, "C29": 0.23, "N33": -1.16, "C34": 0.26, "N38": -1.41}, "work_function_eV": {"clean": 4.27, "with_it": 3.39}, "d_band_centre_of_the_bonded_atoms_when_clean_eV": 0.94, "largest_move_of_a_slab_atom_Å": 0.2, "wavenumbers_cm-1": "1171i 48 65 67 85 90 103 107 118 127 143 175 189 191 200 209 214 224 228 233 241 248 251 269 270 276 290 303 307 321 329 355 367 374 385 420 432 474 481 486 525 528 591 687 832 876 897 933 942 994 1023 1030 1031 1035 1039 1057 1062 1087 1092 1104 1109 1109 1112 1115 1116 1172 1195 1209 1213 1221 1320 1364 1379 1381 1384 1399 1403 1408 1409 1414 1421 1422 1430 1432 1434 1436 1439 1443 1446 1454 1461 1463 1471 1478 1596 2443 2850 2852 2859 2860 2874 2878 2886 2891 2903 2906 2911 2922 2923 2965 2974 2974 2994 3001 3012 3021 3025 3034 3037 3338", "structure_Å": "Ta1 0.00 0.00 1.92; C2 1.41 0.03 4.69; H3 0.85 0.98 4.68; H4 1.09 -0.55 5.57; H5 2.48 0.26 4.83; N6 1.19 -0.72 3.45; C7 2.10 -1.86 3.46; H8 3.15 -1.52 3.63; H9 1.86 -2.57 4.27; H10 2.11 -2.39 2.50; C11 -2.09 2.10 2.80; H12 -1.86 2.44 1.78; H13 -3.17 1.87 2.84; H14 -1.92 2.95 3.50; N15 -1.29 0.94 3.18; C16 -1.71 0.49 4.50; H17 -1.20 -0.44 4.78; H18 -2.80 0.32 4.53; H19 -1.48 1.25 5.28; C20 -1.11 -2.94 2.79; H21 -0.10 -3.26 2.52; H22 -1.79 -3.80 2.67; H23 -1.10 -2.61 3.84; N24 -1.57 -1.81 1.93; C25 -2.99 -1.57 2.25; H26 -3.32 -0.60 1.83; H27 -3.62 -2.37 1.82; H28 -3.14 -1.56 3.34; C29 1.20 2.84 1.80; H30 1.94 3.57 1.31; H31 0.16 3.04 1.48; H32 1.27 3.05 2.88; N33 1.59 1.47 1.47; C34 2.95 1.21 1.98; H35 3.26 0.19 1.70; H36 2.99 1.26 3.08; H37 3.66 1.97 1.60; N38 0.74 -1.52 0.64; H39 0.81 -2.44 1.09; H40 -1.47 -2.56 0.87; Ta(s) 1.31 1.18 -0.81; Ta(s) -1.11 -1.17 -0.47; N(s) -0.59 0.83 0.14; Ta(s) 1.73 -2.03 -1.21"}}, "notes": ["Whatever has over nine atoms other than H is in a wider cell than the rest. Each energy is taken against its own cell's clean slab."], "run_times": ["a search for a fragment's poses with the learned potential PET-MAD (207 atoms): 2,710 s on 16 vCPUs (AMD EPYC).", "a search for a step's saddles with the learned potential PET-MAD (208 atoms): 7,662 s on 16 vCPUs (AMD EPYC).", "rev-vdW-DF2 search for a saddle and its ends in our DFT code, with the learned potential PET-MAD choosing the steps, 2 runs (208 atoms): 4,411 to 10,706 s each on 16 vCPUs (AMD EPYC, Intel Xeon).", "rev-vdW-DF2 relaxation of a slab in our DFT code (168 atoms): 202 s on 16 vCPUs (Intel Xeon).", "a run of our DFT code that needed more memory, 2 runs (168 to 208 atoms): 312 to 1,035 s each on 16 vCPUs (AMD EPYC, Intel Xeon).", "rev-vdW-DF2 single point on a slab in our DFT code, with a search for lower electronic states, 2 runs (168 to 208 atoms): 890 to 1,529 s each on 32 vCPUs (AMD EPYC, Intel Xeon).", "r²SCAN+rVV10 single point on a slab in our DFT code, with a search for lower electronic states, 2 runs (168 to 208 atoms): 1,000 to 1,062 s each on 16 vCPUs (Intel Xeon).", "optB88-vdW single point on a slab in our DFT code, with a search for lower electronic states, 2 runs (168 to 208 atoms): 240 to 496 s each on 16 vCPUs (AMD EPYC, Intel Xeon).", "RPBE single point on a slab in our DFT code, with a search for lower electronic states, 2 runs (168 to 208 atoms): 171 to 431 s each on 16 vCPUs (AMD EPYC, Intel Xeon).", "rev-vdW-DF2 single point on a slab in our DFT code, with a search for lower electronic states (168 atoms): 192 s on 16 vCPUs (AMD EPYC).", "searches for saddles and their ends with a learned potential, and not DFT (208 atoms): 35 s on one shared H100.", "rev-vdW-DF2 force constants of an adsorbate by finite differences in our DFT code, 7 runs (208 atoms): 3,544 to 17,764 s each on 16 vCPUs (AMD EPYC, Intel Xeon)."]}